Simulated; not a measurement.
{"formula": "LiGe2O2(AsO4)", "space_group": "C2/c", "property": "electric field gradients and quadrupole couplings", "method": {"name": "r²SCAN", "program": "dft", "known_error": "In our tests on 74 crystals, 83 quadrupole couplings of various elements lay typically 10% from the measured ones, and within 25% four times in five, though small ones can be far off."}, "notes": ["The gradients are for atoms at rest. Vzz is the tensor's principal value of largest size. A coupling is the size of eQVzz/h, for the isotope's tabulated quadrupole moment Q (Stone, IAEA, INDC(NDS)-0833, 2021). A site's number counts its element's sites in the structure's order.", "The remaining notes are on the crystal's structure and ground state.", "The gap in r²SCAN is typically 20 to 30% too narrow, by our tests."], "values": {"sites": {"Li": {"Vzz_1e21_V_per_m2": -0.069, "asymmetry": 0.33, "isotope": "7Li", "quadrupole_coupling_size_MHz": 0.066, "highest_NQR_line_MHz": 0.034}, "Ge": {"Vzz_1e21_V_per_m2": -5.87, "asymmetry": 0.49, "isotope": "73Ge", "quadrupole_coupling_size_MHz": 27.8, "highest_NQR_line_MHz": 4.55}, "As": {"Vzz_1e21_V_per_m2": -22.9, "asymmetry": 0.15, "Vzz_axis": "along b", "isotope": "75As", "quadrupole_coupling_size_MHz": 172, "highest_NQR_line_MHz": 86.3}, "O1": {"Vzz_1e21_V_per_m2": 10.9, "asymmetry": 0.72, "isotope": "17O", "quadrupole_coupling_size_MHz": 6.76, "highest_NQR_line_MHz": 1.87}, "O2": {"Vzz_1e21_V_per_m2": 9.94, "asymmetry": 0.53, "isotope": "17O", "quadrupole_coupling_size_MHz": 6.15, "highest_NQR_line_MHz": 1.76}, "O3": {"Vzz_1e21_V_per_m2": 12.4, "asymmetry": 0.56, "isotope": "17O", "quadrupole_coupling_size_MHz": 7.67, "highest_NQR_line_MHz": 2.18}}}, "structure": {"cell": {"a": 10.077, "b": 8.828, "c": 5.453, "beta": 106.18}, "sites": [["Li", "4e", 0, 0.1033, 0.25], ["Ge", "8f", 0.2135, 0.4006, 0.2289], ["As", "4e", 0, 0.7468, 0.25], ["O", "8f", 0.1032, 0.1085, 0.651], ["O", "8f", 0.1311, 0.2316, 0.1177], ["O", "8f", 0.161, 0.4565, 0.4969]], "relaxed_in": "r²SCAN", "starting_structure": "a calculated one from the Alexandria database"}, "ground_state": {"method": "r²SCAN", "program": "dft", "energy_above_hull_meV_per_atom": 49, "magnetic_order": "none"}, "notes_on_the_results": {"notes": ["By Löwdin's projections, As's p orbital along the axis of Vzz holds 0.85 electrons, and the two across it 0.58 each on average. These counts move charge from anions to cations, so they compare only between sites with like neighbours, and to about 0.03 electron. In our tests such counts followed large changes of a gradient, but not always those of about 10%."]}, "run_times": {"this_property": ["r²SCAN single point with electric field gradients (20 atoms, 168 k-points): 9 s on 16 vCPUs (Intel Xeon).", "r²SCAN single point (20 atoms, 168 k-points): 14 s on 16 vCPUs (Intel Xeon).", "Together these used 6.1 vCPU-minutes."]}}